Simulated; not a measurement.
{"formula": "KLuO2", "space_group": "R-3m", "property": "phonon spectrum", "method": {"name": "harmonic phonons by finite displacements in r²SCAN", "program": "The DFT code for the forces and phonopy 4.13 for the interpolation, with our own scripts for the force constants and sums", "known_error": "In our tests of r²SCAN on insulators without moments, the highest optical frequency at Γ, without any longitudinal shift, was typically 1.3% from the measured one (91 crystals) and the entropy at 298 K 1.2% (62), with nine in ten within about 6 and 4%, but one soft polar mode was 30% too low."}, "notes": ["The force constants are from frozen waves at 8 distinct wavevectors, on a superlattice that is at least 13 Å across.", "The LO–TO splitting is from Born charges and ε∞ found by perturbation theory with r²SCAN.", "The optical frequencies at Γ are without the shift of the longitudinal modes.", "The sums over the modes are given whether or not the crystal survives to each temperature, and leave out anharmonicity and thermal expansion.", "An instability between the calculated wavevectors could be missed, as could a weak one to a uniform strain.", "The Debye temperature is that of a Debye spectrum with the same mean frequency, and can lie far from the usual one, which rests on the sound waves.", "The dispersion's lines are in the reciprocal axes of the conventional cell, and run from Γ up to the wave that doubles the primitive cell. A point with * is interpolated, which is least sure for the lowest branches, and can make a real mode imaginary. At ζ = 0 the longitudinal modes have their shift for that direction.", "Wavevectors q are in the reciprocal axes of the conventional cell.", "The remaining notes are on the crystal's structure and ground state.", "The gap in r²SCAN is typically 20 to 30% too narrow, by our tests."], "structure": {"cell": {"a": 3.371, "c": 18.539}, "sites": [["K", "3a", 0, 0, 0], ["Lu", "3b", 0, 0, 0.5], ["O", "6c", 0, 0, 0.2281]], "relaxed_in": "r²SCAN", "starting_structure": "a calculated one from the Materials Project"}, "values": {"has_imaginary_modes": false, "highest_frequency_cm-1": 530, "optical_frequencies_at_gamma_cm-1": [104, 104, 206, 250, 250, 356, 380, 380, 503], "highest_longitudinal_frequency_at_gamma_cm-1": 523, "frequencies_at_zone_boundary_cm-1": {"q = (0, 0, 3/2)": [45, 45, 96, 99, 99, 214, 251, 251, 378, 378, 502, 511], "q = (0, 1/2, 1)": [95, 109, 120, 152, 186, 216, 321, 322, 357, 358, 406, 523], "q = (1/2, 0, 1/2)": [110, 112, 118, 165, 185, 200, 323, 349, 355, 357, 409, 513]}, "dispersion_cm-1": {"(ζ, 0, 0)": {"ζ = 0": [0, 0, 0, 104, 104, 206, 250, 356, 380, 380, 503, 523], "ζ = 3/8*": [98, 102, 119, 173, 177, 188, 310, 320, 363, 388, 410, 521], "ζ = 3/4": [81, 86, 109, 139, 160, 190, 287, 307, 370, 382, 456, 513], "ζ = 9/8*": [60, 73, 90, 104, 121, 198, 263, 326, 360, 374, 490, 512], "ζ = 3/2": [95, 109, 120, 152, 186, 216, 321, 322, 357, 358, 406, 523]}, "(ζ, ζ, 0)": {"ζ = 0": [0, 0, 0, 104, 104, 206, 250, 356, 380, 380, 503, 523], "ζ = 1/6*": [80, 97, 122, 156, 158, 188, 302, 307, 372, 408, 424, 521], "ζ = 1/4": [100, 132, 146, 168, 170, 190, 310, 339, 374, 389, 401, 506], "ζ = 1/3*": [101, 151, 156, 164, 179, 185, 331, 343, 345, 399, 410, 496], "ζ = 1/2": [95, 109, 120, 152, 186, 216, 321, 322, 357, 358, 406, 523]}, "(0, 0, ζ)": {"ζ = 0": [0, 0, 0, 104, 104, 238, 250, 250, 380, 380, 503, 509], "ζ = 3/8*": [17, 17, 34, 103, 103, 235, 250, 250, 379, 379, 504, 508], "ζ = 3/4*": [31, 31, 65, 102, 102, 227, 250, 250, 379, 379, 505, 508], "ζ = 9/8*": [41, 41, 87, 100, 100, 218, 251, 251, 378, 378, 503, 510], "ζ = 3/2": [45, 45, 96, 99, 99, 214, 251, 251, 378, 378, 502, 511]}}, "density_of_states": {"bin_width_cm-1": 40, "percent_of_modes": [0, 3, 17, 13, 15, 2, 1, 9, 9, 13, 6, 2, 7, 2]}, "mean_frequency_cm-1": 262, "mean_frequency_by_element_cm-1": {"K": 152, "Lu": 137, "O": 379}, "debye_temperature_of_the_mean_frequency_K": 502, "widest_gap_cm-1": 12, "branch_groups": [{"branches": 6, "range_cm-1": [0, 238], "kinetic_energy_percent": {"K": 50, "Lu": 48}}, {"branches": 6, "range_cm-1": [250, 530], "kinetic_energy_percent": {"O": 97}}], "zero_point_energy_meV_per_atom": 48.7, "vibrational_free_energy_meV_per_atom": {"50 K": 48, "100 K": 46, "200 K": 34, "298 K": 12, "600 K": -94, "1000 K": -292}, "vibrational_entropy_J_per_K_mol_atoms": {"50 K": 1.9, "100 K": 7.0, "200 K": 17.1, "298 K": 25.1, "600 K": 41.1, "1000 K": 53.5}, "isochoric_heat_capacity_J_per_K_mol_atoms": {"50 K": 4.4, "100 K": 10.8, "200 K": 18.3, "298 K": 21.4, "600 K": 23.9, "1000 K": 24.6}, "isochoric_specific_heat_at_298_K_J_per_g_K": 0.347, "mean_on_site_force_constant_N_per_m": {"K": 57, "Lu": 240, "O": 142}, "rms_displacement_along_one_axis_at_298_K_Å": {"K": 0.102, "Lu": 0.064, "O": 0.076}, "rms_displacement_along_one_axis_at_0_K_Å": {"K": 0.055, "Lu": 0.029, "O": 0.055}, "rms_displacement_by_axis_at_298_K_Å": {"K": {"c": 0.092, "perpendicular to c": 0.106}, "Lu": {"c": 0.073, "perpendicular to c": 0.059}, "O": {"c": 0.08, "perpendicular to c": 0.075}}}, "ground_state": {"method": "r²SCAN", "program": "dft", "energy_above_hull_meV_per_atom": 0, "magnetic_order": "none"}, "notes_on_the_results": {"notes": ["The zone's boundary is listed only where a wave doubles the cell. The softest mode there has 89% of its kinetic energy on Lu and 11% on O, and moves the atoms mostly perpendicular to c. Lu moves furthest."]}, "run_times": {"this_property": ["r²SCAN single point, 34 runs: from 9 s (4 atoms, 256 k-points) to 89 s (16 atoms, 64 k-points) on 4 vCPUs (Intel Xeon), summing to 24 min.", "r²SCAN DFPT permittivity and Born charges with their ground state (4 atoms, 196 k-points, further k-points of its own for the field's response): 18 s on 4 vCPUs (Intel Xeon).", "phonopy, phonon spectrum and thermal properties from given force constants (4 atoms): 1 s on 4 vCPUs (AMD EPYC).", "phonopy, phonon density of states from given force constants (4 atoms): 1 s on 4 vCPUs (AMD EPYC).", "phonopy, phonon dispersion from given force constants (4 atoms): 1 s on 4 vCPUs (AMD EPYC).", "Together these used 97 vCPU-minutes."]}}